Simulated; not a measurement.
{"formula": "Sc6GeAs5", "space_group": "C2/m", "property": "relaxed structure and formation energy", "method": {"name": "r²SCAN", "program": "dft", "known_error": "On compounds other than oxides and halides in our tests, it missed measured formation enthalpies by 0.06 eV per atom and volumes by 1.6% on average. Its competing phases and elements may have used any of our builds. Put on one zero, their energies agreed within 0.13 meV per atom in nine of ten, but about one magnetic run in fifty ended in another state."}, "notes": ["A learned potential took the relaxation's first steps, and DFT finished it. No distortion of lower symmetry was looked for, except any that an order of spins or orbitals brings, so the crystal may be unstable against one.", "The hull is built from a list of measured and predicted phases of these elements, in the same method. Most of those were relaxed by a learned potential and then loosely by DFT, which in a few left the potential's cell as it was.", "In our tests the cohesive energies of 22 transition metals missed by 0.4 eV per atom on average, and a compound carries its elements' errors in proportion.", "The states at the Fermi level are averaged over about 0.1 eV.", "A label such as Sc1 counts that element's sites, in the structure's order.", "Our list of phases has no other structure of this formula, so none was compared."], "values": {"formation_energy_eV_per_atom": -1.426, "energy_above_hull_meV_per_atom": 50, "cohesive_energy_eV_per_atom": 4.96, "band_gap_eV": 0.0, "states_at_fermi_level_per_eV_per_atom": 0.22, "unenhanced_sommerfeld_coefficient_mJ_per_K2_per_mol_of_atoms": 0.53, "density_g_per_cm3": 4.82, "volume_Å3_per_atom": 20.58, "magnetic_order": "none", "dimensions_of_bonding": 3, "is_polar": false, "nearest_neighbours_Å": {"Sc–As": 2.73, "Sc–Ge": 2.75}, "neighbours": {"Sc1": "5 As (1 at 2.73 and 4 at 2.74 Å) and 1 Ge at 2.75 Å", "Sc2": "5 As (1 at 2.73 and 4 at 2.74 Å) and 1 Ge at 2.75 Å", "Ge": "6 Sc at 2.75 Å [octahedron]", "As1": "6 Sc (2 at 2.73 and 4 at 2.74 Å)", "As2": "6 Sc at 2.74 Å", "As3": "6 Sc (2 at 2.73 and 4 at 2.74 Å)"}, "shortest_distances_of_other_pairs_Å": {"Sc–Sc": 3.86}, "lowest_mixture_of_other_formulas": [{"formula": "ScAs", "space_group": "Fm-3m", "share_of_atoms": 0.833, "formation_energy_eV_per_atom": -1.593, "structure_is_from": "the Materials Project"}, {"formula": "ScGe", "space_group": "Cmcm", "share_of_atoms": 0.167, "formation_energy_eV_per_atom": -0.895, "structure_is_from": "the Materials Project"}], "energy_above_that_mixture_meV_per_atom": 50}, "structure": {"cell": {"a": 6.712, "b": 11.645, "c": 6.708, "beta": 109.56}, "sites": [["Sc", "4i", 0.2511, 0, 0.7497], ["Sc", "8j", 0.2494, 0.3326, 0.75], ["Ge", "2a", 0, 0, 0], ["As", "2d", 0, 0.5, 0.5], ["As", "4g", 0, 0.3334, 0], ["As", "4h", 0, 0.1667, 0.5]], "relaxed_in": "r²SCAN", "before_relaxation": {"source": "a calculated one from the Alexandria database", "space_group": "C2/m", "cell": {"a": 6.722, "b": 11.663, "c": 6.729, "beta": 109.53}, "sites": [["Sc", "4i", 0.2515, 0, 0.7493], ["Sc", "8j", 0.249, 0.3323, 0.7495], ["Ge", "2a", 0, 0, 0], ["As", "2d", 0, 0.5, 0.5], ["As", "4g", 0, 0.3335, 0], ["As", "4h", 0, 0.1665, 0.5]]}}, "notes_on_the_results": {"notes": ["Through its 5 As, each Sc shares edges with 8 Sc, and corners with 9 Sc (Sc–As–Sc 90 to 180°). That count leaves out Ge.", "The formation energy is relative to hcp Sc (ferromagnetic in r²SCAN, unlike the real metal; the moments lower that metal by about 40 meV per Sc atom), diamond Ge and black As (not its usual form).", "No lower state came from starting with parallel spins."]}, "run_times": {"relaxation_and_ground_state": ["The learned potential PET-MAD, first guess at the structure, which DFT may not use (12 atoms): 9 s on 4 vCPUs (Intel Xeon).", "r²SCAN single point, 2 runs (12 atoms): 15 s (36 k-points, spin-polarised) and 15 s (135 k-points, light settings) on 4 vCPUs (AMD EPYC).", "r²SCAN single point, 3 runs (12 atoms): from 10 s (135 k-points, spin-polarised, light settings) to 15 s (420 k-points) on 16 vCPUs (AMD EPYC), summing to 37 s.", "r²SCAN relaxation (12 atoms, 180 k-points, 5 steps): 15 s on 16 vCPUs (AMD EPYC).", "r²SCAN single point with band energies (12 atoms, 192 k-points, bands at 269 k-points): 22 s on 16 vCPUs (AMD EPYC).", "Together these used 22 vCPU-minutes."]}}